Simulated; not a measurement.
{"formula": "MgHfWO6", "space_group": "P4_2nm", "property": "relaxed structure and formation energy", "method": {"name": "r²SCAN", "program": "dft", "known_error": "On oxides and halides in our tests, it missed measured formation enthalpies by 0.07 eV per atom and volumes by 1% on average. Its competing phases and elements may have used any of our builds. Put on one zero, their energies agreed within 0.13 meV per atom in nine of ten, but about one magnetic run in fifty ended in another state."}, "notes": ["A learned potential took the relaxation's first steps, and DFT finished it. No distortion of lower symmetry was looked for, except any that an order of spins or orbitals brings, so the crystal may be unstable against one.", "The values with spin–orbit coupling rest on a further run, with no atom moved. All the others leave it out.", "The hull is built from a list of measured and predicted phases of these elements, in the same method. Most of those were relaxed by a learned potential and then loosely by DFT, which in a few left the potential's cell as it was.", "In our tests the cohesive energies of 22 transition metals missed by 0.4 eV per atom on average, and a compound carries its elements' errors in proportion.", "A label such as O1 counts that element's sites, in the structure's order.", "The formation energy is relative to hcp Mg, hcp Hf, bcc W and O₂ molecules.", "Our list of phases has no other structure of this formula, so none was compared.", "The gap in r²SCAN is typically 20 to 30% too narrow, by our tests."], "structure": {"cell": {"a": 4.739, "c": 9.233}, "sites": [["Mg", "2a", 0, 0, 0], ["Hf", "2a", 0, 0, 0.3316], ["W", "2a", 0, 0, 0.6671], ["O", "4c", 0.1904, 0.1904, 0.5132], ["O", "4c", 0.1922, 0.1922, 0.8213], ["O", "4c", 0.2121, 0.2121, 0.17]], "relaxed_in": "r²SCAN", "before_relaxation": {"source": "a calculated one from the Alexandria database", "space_group": "P4_2nm", "cell": {"a": 4.794, "c": 9.346}, "sites": [["Mg", "2a", 0, 0, 0], ["Hf", "2a", 0, 0, 0.3311], ["W", "2a", 0, 0, 0.667], ["O", "4c", 0.1898, 0.1898, 0.5104], ["O", "4c", 0.1936, 0.1936, 0.8214], ["O", "4c", 0.2102, 0.2102, 0.1706]]}}, "values": {"formation_energy_eV_per_atom": -2.971, "energy_above_hull_meV_per_atom": 66, "cohesive_energy_eV_per_atom": 6.65, "band_gap_eV": 2.95, "gap_is_direct": true, "least_direct_gap_eV": 2.95, "density_g_per_cm3": 7.73, "volume_Å3_per_atom": 11.52, "magnetic_order": "none", "formation_energy_with_spin_orbit_eV_per_atom": -2.963, "band_gap_with_spin_orbit_eV": 2.9, "least_direct_gap_with_spin_orbit_eV": 2.91, "dimensions_of_bonding": 3, "is_polar": true, "nearest_neighbours_Å": {"W–O": 1.91, "Hf–O": 2.06, "Mg–O": 2.08}, "neighbours": {"Mg": "6 O (2 at 2.08, 2 at 2.09 and 2 at 2.12 Å) [MgO₆ octahedron, angles 76 to 100°]", "Hf": "6 O (2 at 2.06, 2 at 2.07 and 2 at 2.11 Å) [HfO₆ octahedron, angles 75 to 99°]", "W": "6 O (2 at 1.91, 2 at 1.92 and 2 at 1.93 Å) [WO₆ octahedron, angles 84 to 96°]", "O1": "1 W at 1.91 Å, 1 Mg at 2.08 Å and 1 Hf at 2.11 Å", "O2": "1 W at 1.92 Å, 1 Hf at 2.07 Å and 1 Mg at 2.09 Å", "O3": "1 W at 1.93 Å, 1 Hf at 2.06 Å and 1 Mg at 2.12 Å"}, "shortest_distances_of_other_pairs_Å": {"Mg–Hf": 3.06, "Mg–W": 3.07, "Hf–W": 3.1}, "lowest_mixture_of_other_formulas": [{"formula": "MgWO4", "space_group": "P2/c", "share_of_atoms": 0.667, "formation_energy_eV_per_atom": -2.655, "structure_is_from": "the Materials Project"}, {"formula": "HfO2", "space_group": "P2_1/c", "share_of_atoms": 0.333, "formation_energy_eV_per_atom": -3.802, "structure_is_from": "the Materials Project"}], "energy_above_that_mixture_meV_per_atom": 66}, "notes_on_the_results": {"notes": ["Through its 6 O, Mg shares edges with 1 Hf and 1 W, and corners with 4 Hf and 4 W. Through its 6 O, Hf shares edges with 1 Mg and 1 W, and corners with 4 Mg and 4 W. Through its 6 O, W shares edges with 1 Mg and 1 Hf, and corners with 4 Mg and 4 Hf.", "No moments survive from a start with parallel spins.", "The band gap is direct, at Γ. The conduction bands are as low at a point near k = (0.19, 0, 0), to within 0.01 eV. Here k is in the reciprocal axes of the conventional cell."]}, "run_times": {"relaxation_and_ground_state": ["The learned potential PET-MAD, first guess at the structure, which DFT may not use (18 atoms): 9 s on 4 vCPUs (Intel Xeon).", "r²SCAN single point, 3 runs (18 atoms): from 13 s (36 k-points) to 28 s (192 k-points) on 4 vCPUs (AMD EPYC), summing to 63 s.", "r²SCAN relaxation (18 atoms, 75 k-points, 5 steps): 27 s on 4 vCPUs (AMD EPYC).", "r²SCAN single point with band energies (18 atoms, 75 k-points, bands at 58 k-points): 12 s on 16 vCPUs (AMD EPYC).", "r²SCAN single point with band energies (18 atoms, 75 k-points, bands at 10 k-points): 13 s on 4 vCPUs (AMD EPYC).", "r²SCAN+SOC single point with band energies (18 atoms, 36 k-points, bands at 12 k-points): 18 s on 16 vCPUs (AMD EPYC).", "Together these used 15 vCPU-minutes."]}}